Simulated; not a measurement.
{"material": "Pd(111) on Si-ended V₃Si(111) (A15 structure)", "family": "metal films on ceramics with which they would react", "design": {"metal": "Pd(111)", "substrate": "V3Si(111):Si"}, "interface": "Pd(111) on Si-ended V₃Si(111) (A15 structure)", "metal_structure": "fcc", "model": "A clean film on a clean face, at 0 K. It is strained to a common cell with at least six of its atoms to a layer, and never to a smaller one or a multiple of that, even where the two lattices match, so it usually meets the face at many different sites. The work of adhesion is the work to part them, or twice the metal's surface energy if that is less. The contact angle follows from it by the Young–Dupré equation.", "method": "r²SCAN+rVV10 with PAW at 450 eV, in the DFT code. The learned potential PET-MAD searched for the face's reconstruction and the film's placing, and DFT relaxed the lowest that it found, with the ceramic's lower half held and the film's outer layers rigid. There is no dipole correction. Each material's crystal and surface energy, and an insulator's band edges, were calculated once beforehand, and aren't among this design's timed runs.", "check_against_measurements": {"summary": "This method failed its check. On 45 pairs that would react, changes in the work of adhesion were 1.3 J/m² from those of liquid drops, mostly read at second hand, where 0.45 was allowed and predicting none gives 0.94. Under half of the large changes had the right sign. The drops' works were divided by 0.78, for temperature. A real drop lies on the products of its reaction, while this film lies on the unreacted crystal. The angle was not scored, and the height and any barrier are unchecked.", "properties": {}}, "known_limit": "The work to part is the strained film's, while the metal's surface energy is the unstrained one. The contact angle, the cap on the work of adhesion and any interface energy therefore mix the two, and may be biased where the strain changes the film's area by over 5%, as it does in this cell. The size of that bias wasn't calculated.", "warnings": ["This face's ending names its highest atoms, or an ionic crystal's highest cation, which needn't make up its whole outer plane."], "work_of_adhesion_J_per_m2": 3.78, "work_to_part_J_per_m2": 4.65, "work_to_part_before_sides_relax_J_per_m2": 5.17, "work_to_part_by_PET_MAD_J_per_m2": 3.99, "given_back_as_sides_relax_J_per_m2": {"film": 0.4, "ceramic": 0.13}, "contact_angle_degrees": 0, "metal_surface_energy_J_per_m2": 1.89, "ceramic_surface_energy_mean_of_both_faces_J_per_m2": 2.97, "first_layer_above_highest_ceramic_atom_angstrom": 1.48, "first_layer_to_nearest_ceramic_atom": {"Pd–V": {"least_angstrom": 2.36, "mean_angstrom": 2.54, "film_atoms": 16, "film_atoms_near_the_least": 12, "near_means_within_angstrom": 0.35}, "Pd–Si": {"least_angstrom": 2.2, "mean_angstrom": 2.76, "film_atoms": 16, "film_atoms_near_the_least": 9, "near_means_within_angstrom": 0.35}}, "in_the_top_angstrom_of_a_cell_of_the_bare_face": "1 Si and 3 V", "area_angstrom2": 113.2, "film_principal_strains": [0.0389, 0.0389], "angle_as_laid_between_film_shortest_in_plane_bond_and_face_shortest_repeat_degrees": 30.0, "k_mesh": [3, 3, 1], "crystals": ["V₃Si is indexed in Pm-3n, with a = 4.668 Å, as DFT relaxed it. It started from the Crystallography Open Database's entry 2300555, which PET-MAD relaxed first."], "structure_relaxed_by_PET_MAD": {"cell_angstrom": [[0.0, 11.435, 0.0], [-9.903, -5.718, 0.0], [0.0, 0.0, 29.025]], "elements": ["V", "V", "V", "V", "V", "V", "V", "V", "V", "Si", "Si", "Si", "V", "V", "V", "V", "V", "V", "V", "V", "V", "Si", "Si", "Si", "V", "V", "V", "V", "V", "V", "V", "V", "V", "Si", "Si", "Si", "V", "V", "V", "V", "V", "V", "V", "V", "V", "Si", "Si", "Si", "V", "V", "V", "V", "V", "V", "V", "V", "V", "Si", "Si", "Si", "V", "V", "V", "V", "V", "V", "V", "V", "V", "Si", "Si", "Si", "V", "V", "V", "V", "V", "V", "V", "V", "V", "Si", "Si", "Si", "V", "V", "V", "V", "V", "V", "V", "V", "V", "Si", "Si", "Si", "Pd", "Pd", "Pd", "Pd", "Pd", "Pd", "Pd", "Pd", "Pd", "Pd", "Pd", "Pd", "Pd", "Pd", "Pd", "Pd", "Pd", "Pd", "Pd", "Pd", "Pd", "Pd", "Pd", "Pd", "Pd", "Pd", "Pd", "Pd", "Pd", "Pd", "Pd", "Pd", "Pd", "Pd", "Pd", "Pd", "Pd", "Pd", "Pd", "Pd", "Pd", "Pd", "Pd", "Pd", "Pd", "Pd", "Pd", "Pd", "Pd", "Pd", "Pd", "Pd", "Pd", "Pd", "Pd", "Pd", "Pd", "Pd", "Pd", "Pd", "Pd", "Pd", "Pd", "Pd"], "positions_angstrom": [[-2.715, 3.292, 5.5], [-9.317, 3.292, 5.5], [-6.016, -2.425, 5.5], [-4.793, 1.722, 5.5], [-1.492, 7.439, 5.5], [-8.094, -3.996, 5.5], [-2.391, 0.709, 5.5], [-8.994, 0.709, 5.5], [-5.692, 6.427, 5.5], [-6.601, 0.001, 6.13], [-3.3, 5.719, 6.13], [-9.902, -5.716, 6.13], [-0.932, 2.421, 6.718], [-7.534, 2.421, 6.718], [-4.233, 8.139, 6.718], [-8.232, -2.017, 6.717], [-4.931, 3.701, 6.717], [-1.63, 9.419, 6.717], [-0.738, 5.315, 6.718], [-7.341, 5.315, 6.718], [-4.04, -0.403, 6.718], [-3.301, 1.906, 7.518], [-9.903, 1.906, 7.518], [-6.602, -3.811, 7.518], [-5.765, 1.464, 8.037], [-2.464, 7.182, 8.037], [-9.066, -4.253, 8.037], [-1.686, -0.007, 8.036], [-8.288, -0.007, 8.036], [-4.987, 5.711, 8.036], [-2.452, 4.262, 8.037], [-9.054, 4.262, 8.037], [-5.753, -1.455, 8.037], [-9.903, -1.906, 8.747], [-6.602, 3.812, 8.747], [-3.301, -1.906, 8.747], [-4.146, 0.447, 9.412], [-0.845, 6.164, 9.412], [-7.447, 6.164, 9.412], [-1.615, 1.904, 9.413], [-8.218, 1.904, 9.413], [-4.916, 7.621, 9.413], [-4.142, 3.367, 9.413], [-0.841, 9.084, 9.413], [-7.443, -2.351, 9.413], [-6.602, 0.0, 10.086], [-3.301, 5.718, 10.086], [0.0, 0.0, 10.086], [-9.077, -0.466, 10.753], [-5.773, 5.244, 10.759], [-2.472, -0.464, 10.759], [-1.65, 3.813, 10.761], [-8.266, 3.808, 10.757], [-4.958, -1.912, 10.756], [-9.066, -3.344, 10.757], [-5.764, 2.379, 10.751], [-2.475, 8.1, 10.76], [-3.294, 1.91, 11.44], [-0.006, 7.626, 11.44], [-6.601, 7.618, 11.441], [-4.14, 4.266, 12.106], [-0.834, 10.007, 12.128], [-7.408, -1.467, 12.103], [-4.922, 0.029, 12.101], [-1.619, 5.714, 12.103], [-8.249, 5.712, 12.126], [-0.819, 1.438, 12.129], [-7.463, 1.437, 12.099], [-4.136, 7.177, 12.106], [0.051, 3.821, 12.779], [-6.616, 3.768, 12.773], [-3.331, 9.565, 12.784], [-2.374, 3.359, 13.396], [-9.048, 3.328, 13.469], [-5.716, -2.429, 13.534], [-4.94, 1.987, 13.516], [-1.712, 7.696, 13.401], [-8.252, -3.785, 13.48], [-2.497, 0.462, 13.476], [-9.14, 0.446, 13.515], [-5.806, 6.103, 13.392], [-6.596, 0.003, 13.946], [-3.296, 5.72, 14.035], [-0.001, 11.437, 14.152], [-0.625, 2.38, 14.764], [-7.37, 2.257, 14.758], [-3.931, 8.107, 14.828], [-8.165, -1.794, 14.764], [-5.057, 3.979, 14.816], [-1.734, 9.687, 14.761], [-0.91, 5.073, 14.826], [-7.533, 5.078, 14.748], [-4.255, -0.453, 14.771], [-3.133, 2.063, 15.289], [-0.187, 7.699, 15.284], [-6.558, -4.047, 15.303], [-14.265, 7.046, 16.987], [-6.572, 11.448, 16.314], [-13.83, 4.199, 16.903], [-9.2, 9.858, 16.911], [-6.469, 8.869, 16.95], [-14.039, 12.762, 16.954], [-11.611, 8.663, 16.971], [-8.812, 7.006, 16.325], [-6.444, 17.106, 16.942], [-13.953, 9.967, 16.966], [-11.545, 5.986, 16.305], [-9.292, 15.551, 16.327], [-6.599, 14.408, 16.908], [-11.604, 14.123, 16.951], [-8.882, 12.597, 16.954], [-11.591, 11.439, 16.973], [-14.838, 8.533, 19.156], [-7.328, 12.828, 19.088], [-14.875, 5.58, 19.096], [-9.894, 11.393, 19.148], [-7.473, 10.026, 19.097], [-14.834, 2.806, 19.142], [-12.348, 9.957, 19.185], [-9.885, 8.448, 19.091], [-7.453, 7.141, 19.016], [-14.854, 11.378, 19.175], [-12.355, 7.039, 19.041], [-9.877, 5.675, 18.805], [-7.474, 15.721, 19.085], [-12.284, 4.28, 19.089], [-9.83, 14.279, 19.029], [-12.371, 12.84, 19.177], [-5.76, 15.676, 21.278], [-8.235, 14.246, 21.278], [-5.76, 12.817, 21.278], [-10.711, 12.817, 21.278], [-8.235, 11.387, 21.278], [-5.76, 9.958, 21.278], [-13.187, 11.387, 21.278], [-10.711, 9.958, 21.278], [-8.235, 8.528, 21.278], [-5.76, 7.099, 21.278], [-13.187, 8.528, 21.278], [-10.711, 7.099, 21.278], [-8.235, 5.67, 21.278], [-13.187, 5.67, 21.278], [-10.711, 4.24, 21.278], [-13.187, 2.811, 21.278], [-14.012, 7.099, 23.525], [-6.585, 11.387, 23.525], [-14.012, 4.24, 23.525], [-9.061, 9.958, 23.525], [-6.585, 8.528, 23.525], [-14.012, 12.817, 23.525], [-11.536, 8.528, 23.525], [-9.061, 7.099, 23.525], [-6.585, 17.105, 23.525], [-14.012, 9.958, 23.525], [-11.536, 5.67, 23.525], [-9.061, 15.676, 23.525], [-6.585, 14.246, 23.525], [-11.536, 14.246, 23.525], [-9.061, 12.817, 23.525], [-11.536, 11.387, 23.525]]}, "structure_relaxed_by_DFT": {"cell_angstrom": [[0.0, 11.435, 0.0], [-9.903, -5.718, 0.0], [0.0, 0.0, 29.025]], "elements": ["V", "V", "V", "V", "V", "V", "V", "V", "V", "Si", "Si", "Si", "V", "V", "V", "V", "V", "V", "V", "V", "V", "Si", "Si", "Si", "V", "V", "V", "V", "V", "V", "V", "V", "V", "Si", "Si", "Si", "V", "V", "V", "V", "V", "V", "V", "V", "V", "Si", "Si", "Si", "V", "V", "V", "V", "V", "V", "V", "V", "V", "Si", "Si", "Si", "V", "V", "V", "V", "V", "V", "V", "V", "V", "Si", "Si", "Si", "V", "V", "V", "V", "V", "V", "V", "V", "V", "Si", "Si", "Si", "V", "V", "V", "V", "V", "V", "V", "V", "V", "Si", "Si", "Si", "Pd", "Pd", "Pd", "Pd", "Pd", "Pd", "Pd", "Pd", "Pd", "Pd", "Pd", "Pd", "Pd", "Pd", "Pd", "Pd", "Pd", "Pd", "Pd", "Pd", "Pd", "Pd", "Pd", "Pd", "Pd", "Pd", "Pd", "Pd", "Pd", "Pd", "Pd", "Pd", "Pd", "Pd", "Pd", "Pd", "Pd", "Pd", "Pd", "Pd", "Pd", "Pd", "Pd", "Pd", "Pd", "Pd", "Pd", "Pd", "Pd", "Pd", "Pd", "Pd", "Pd", "Pd", "Pd", "Pd", "Pd", "Pd", "Pd", "Pd", "Pd", "Pd", "Pd", "Pd"], "positions_angstrom": [[-2.715, 3.292, 5.5], [-9.317, 3.292, 5.5], [-6.016, -2.425, 5.5], [-4.793, 1.722, 5.5], [-1.492, 7.439, 5.5], [-8.094, -3.996, 5.5], [-2.391, 0.709, 5.5], [-8.994, 0.709, 5.5], [-5.692, 6.427, 5.5], [-6.601, 0.001, 6.13], [-3.3, 5.719, 6.13], [-9.902, -5.716, 6.13], [-0.932, 2.421, 6.718], [-7.534, 2.421, 6.718], [-4.233, 8.139, 6.718], [-8.232, -2.017, 6.717], [-4.931, 3.701, 6.717], [-1.63, 9.419, 6.717], [-0.738, 5.315, 6.718], [-7.341, 5.315, 6.718], [-4.04, -0.403, 6.718], [-3.301, 1.906, 7.518], [-9.903, 1.906, 7.518], [-6.602, -3.811, 7.518], [-5.765, 1.464, 8.037], [-2.464, 7.182, 8.037], [-9.066, -4.253, 8.037], [-1.686, -0.007, 8.036], [-8.288, -0.007, 8.036], [-4.987, 5.711, 8.036], [-2.452, 4.262, 8.037], [-9.054, 4.262, 8.037], [-5.753, -1.455, 8.037], [-9.903, -1.906, 8.747], [-6.602, 3.812, 8.747], [-3.301, -1.906, 8.747], [-4.146, 0.447, 9.412], [-0.845, 6.164, 9.412], [-7.447, 6.164, 9.412], [-1.615, 1.904, 9.413], [-8.218, 1.904, 9.413], [-4.916, 7.621, 9.413], [-4.142, 3.367, 9.413], [-0.841, 9.084, 9.413], [-7.443, -2.351, 9.413], [-6.602, 0.0, 10.086], [-3.301, 5.718, 10.086], [0.0, 0.0, 10.086], [-9.055, -0.458, 10.759], [-5.752, 5.264, 10.756], [-2.458, -0.446, 10.753], [-1.682, 3.822, 10.757], [-8.291, 3.812, 10.749], [-4.981, -1.896, 10.76], [-9.062, -3.368, 10.752], [-5.773, 2.351, 10.758], [-2.471, 8.066, 10.758], [-3.306, 1.91, 11.41], [-0.004, 7.618, 11.411], [-6.599, 7.624, 11.412], [-4.166, 4.254, 12.099], [-0.853, 9.985, 12.102], [-7.427, -1.474, 12.102], [-4.912, 0.02, 12.101], [-1.602, 5.702, 12.101], [-8.227, 5.708, 12.1], [-0.836, 1.457, 12.102], [-7.466, 1.451, 12.098], [-4.138, 7.195, 12.102], [0.041, 3.811, 12.726], [-6.622, 3.777, 12.721], [-3.325, 9.56, 12.73], [-2.395, 3.364, 13.362], [-9.063, 3.327, 13.433], [-5.708, -2.41, 13.511], [-4.968, 1.984, 13.5], [-1.716, 7.675, 13.372], [-8.252, -3.796, 13.444], [-2.498, 0.471, 13.446], [-9.134, 0.423, 13.5], [-5.791, 6.11, 13.368], [-6.6, 0.003, 13.936], [-3.298, 5.714, 14.01], [-0.008, 11.434, 14.071], [-0.624, 2.357, 14.712], [-7.369, 2.33, 14.741], [-3.898, 8.137, 14.8], [-8.225, -1.825, 14.741], [-5.114, 3.999, 14.791], [-1.731, 9.705, 14.714], [-0.898, 5.015, 14.798], [-7.558, 5.078, 14.697], [-4.201, -0.5, 14.746], [-3.137, 2.09, 15.25], [-0.206, 7.692, 15.237], [-6.551, -4.058, 15.255], [-14.249, 7.013, 16.92], [-6.575, 11.436, 16.28], [-13.917, 4.208, 16.903], [-9.136, 9.925, 16.911], [-6.507, 8.853, 16.887], [-14.09, 12.737, 16.873], [-11.529, 8.696, 16.884], [-8.816, 7.036, 16.29], [-6.454, 17.02, 16.849], [-13.91, 9.927, 16.888], [-11.583, 5.968, 16.277], [-9.263, 15.531, 16.292], [-6.571, 14.326, 16.907], [-11.672, 14.169, 16.861], [-8.867, 12.634, 16.887], [-11.584, 11.493, 16.895], [-14.821, 8.525, 19.084], [-7.348, 12.82, 19.043], [-14.87, 5.605, 19.051], [-9.893, 11.413, 19.077], [-7.45, 10.014, 19.051], [-14.85, 2.798, 19.071], [-12.324, 9.973, 19.103], [-9.863, 8.436, 19.016], [-7.432, 7.108, 18.939], [-14.854, 11.351, 19.092], [-12.339, 7.072, 18.962], [-9.881, 5.675, 18.72], [-7.497, 15.712, 19.006], [-12.282, 4.304, 19.012], [-9.867, 14.278, 18.952], [-12.394, 12.858, 19.096], [-5.759, 15.678, 21.194], [-8.235, 14.249, 21.194], [-5.759, 12.819, 21.194], [-10.711, 12.819, 21.194], [-8.235, 11.39, 21.194], [-5.759, 9.96, 21.194], [-13.186, 11.39, 21.194], [-10.711, 9.96, 21.194], [-8.235, 8.531, 21.194], [-5.759, 7.102, 21.194], [-13.186, 8.531, 21.194], [-10.711, 7.102, 21.194], [-8.235, 5.672, 21.194], [-13.186, 5.672, 21.194], [-10.711, 4.243, 21.194], [-13.186, 2.813, 21.194], [-14.012, 7.102, 23.44], [-6.584, 11.39, 23.44], [-14.012, 4.243, 23.44], [-9.06, 9.96, 23.44], [-6.584, 8.531, 23.44], [-14.012, 12.819, 23.44], [-11.536, 8.531, 23.44], [-9.06, 7.102, 23.44], [-6.584, 17.107, 23.44], [-14.012, 9.96, 23.44], [-11.536, 5.672, 23.44], [-9.06, 15.678, 23.44], [-6.584, 14.249, 23.44], [-11.536, 14.249, 23.44], [-9.06, 12.819, 23.44], [-11.536, 11.39, 23.44]]}, "work_of_adhesion_is_capped": "The calculated work to part is larger than the metal's own work of cohesion, so the work of adhesion is the latter. The work to part is the interface's, and a margin of under about 0.1 J/m² doesn't settle which would break first.", "notes_on_the_results": {"warnings": ["By PET-MAD's energies of known phases, these two would react, by 0.21 eV an atom. This is their contact before any new phase has grown."]}, "run_times": ["search of a film's placings with PET-MAD (160 atoms): 117 s on 16 vCPUs (AMD EPYC).", "r²SCAN+rVV10 relaxation of a slab, 5 runs (64 to 160 atoms): 180 to 2,088 s each on 16 vCPUs (AMD EPYC, Intel Xeon)."]}